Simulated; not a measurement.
{"formula": "Na4P4O12·4H2O", "space_group": "P-1", "property": "a calculation that gave no result", "of": {"calculation": "Bader's analysis"}, "method": {"name": "Bader's analysis, for the crystal as relaxed in r²SCAN", "program": "dft"}, "notes": ["The remaining notes are on the crystal's structure and ground state.", "A real form can lie above another if it is made at high pressure or temperature. DFT can also misrank two forms, as r²SCAN puts rutile above anatase, and hcp Co above bcc.", "The gap in r²SCAN is typically 20 to 30% too narrow, by our tests."], "structure": {"cell": {"a": 6.319, "b": 6.64, "c": 9.478, "alpha": 93.38, "beta": 103.51, "gamma": 107.63}, "sites": [["Na", "2i", 0.0709, 0.1696, 0.3683], ["Na", "2i", 0.2592, 0.4435, 0.0938], ["H", "2i", 0.1706, 0.8711, 0.0682], ["H", "2i", 0.2084, 0.7854, 0.926], ["H", "2i", 0.2108, 0.3402, 0.7724], ["H", "2i", 0.3295, 0.1932, 0.8469], ["P", "2i", 0.2475, 0.7266, 0.4103], ["P", "2i", 0.489, 0.9019, 0.7142], ["O", "2i", 0.0716, 0.8316, 0.4179], ["O", "2i", 0.1447, 0.7379, 0.0076], ["O", "2i", 0.1773, 0.5122, 0.3257], ["O", "2i", 0.3006, 0.9055, 0.7831], ["O", "2i", 0.2957, 0.1263, 0.1985], ["O", "2i", 0.3269, 0.3392, 0.8594], ["O", "2i", 0.3904, 0.7186, 0.5741], ["O", "2i", 0.4556, 0.8806, 0.356]], "relaxed_in": "r²SCAN", "starting_structure": "a measured one from the Crystallography Open Database"}, "ground_state": {"method": "r²SCAN", "program": "dft", "energy_above_hull_meV_per_atom": 31, "magnetic_order": "none"}, "notes_on_the_results": {"notes": ["The DFT code has no result, since this run didn't finish.", "The remaining notes are on the crystal's structure and ground state.", "The crystal lies 31 meV per atom above another structure of this formula, a measured one (COD 8000213) in space group P2_1/c."]}, "run_times": {"this_calculation": ["r²SCAN single point with Bader charges, stopped by an error, 3 runs (32 atoms, 120 k-points): 82 s to 2.3 min each on 16 vCPUs (AMD EPYC), summing to 5.1 min."]}}